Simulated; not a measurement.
{"formula": "Pt4CuZn8", "space_group": "Pmm2", "property": "plasma frequency and Fermi velocity", "method": {"name": "r²SCAN", "program": "The DFT code and BoltzTraP2 26.3.1", "known_error": "In our tests on 28 metals, its plasma frequencies missed the measured ones by 13% in the median and were mostly too high, most of all in the magnets Fe and FeSn, at 1.7 and 2.6 times the measured."}, "notes": ["BoltzTraP2 interpolated the bands from 513 irreducible k-points. The sums over the Fermi surface are at 300 K, without spin–orbit coupling. The plasma frequency is Drude's, unscreened. All electrons are taken to have one mean free path λ, which isn't calculated. Correlations that make electrons heavier are left out."], "structure": {"cell": {"a": 2.776, "b": 4.277, "c": 15.751}, "sites": [["Pt", "1a", 0, 0, 0], ["Pt", "1b", 0, 0.5, 0.1909], ["Pt", "1c", 0.5, 0, 0.4339], ["Pt", "1d", 0.5, 0.5, 0.6454], ["Cu", "1a", 0, 0, 0.7293], ["Zn", "1a", 0, 0, 0.29], ["Zn", "1a", 0, 0, 0.5803], ["Zn", "1b", 0, 0.5, 0.4919], ["Zn", "1b", 0, 0.5, 0.7969], ["Zn", "1c", 0.5, 0, 0.1419], ["Zn", "1c", 0.5, 0, 0.8632], ["Zn", "1d", 0.5, 0.5, 0.0306], ["Zn", "1d", 0.5, 0.5, 0.3362]], "relaxed_in": "r²SCAN", "starting_structure": "a calculated one from the Alexandria database"}, "values": {"plasma_frequency_eV": 5.6, "rms_fermi_velocity_1e5_m_per_s": 8.66, "resistivity_times_mean_free_path_1e-16_ohm_m2": 14.3, "lowest_plasma_frequency_eV": 4.46, "highest_plasma_frequency_eV": 6.85, "resistivity_times_mean_free_path_along_best_axis_1e-16_ohm_m2": 9.93, "resistivity_times_mean_free_path_along_worst_axis_1e-16_ohm_m2": 23.0}, "ground_state": {"method": "r²SCAN", "program": "dft", "energy_above_hull_meV_per_atom": 77, "magnetic_order": "none"}, "notes_on_the_results": {"notes": ["The plasma frequency is 6.85 eV along b, 5.21 along a and 4.46 along c, with a root mean square of 5.60. On their own k-mesh, these sums have 0.23 states per eV and atom at the Fermi level.", "The resistivity times λ is 9.93 × 10⁻¹⁶ Ω m² along b, 15.2 along a and 23.0 along c, with a harmonic mean of 14.3."]}, "run_times": {"this_property": ["r²SCAN single point with band energies, 5 runs (13 atoms, 240 k-points): from 25 s (bands at 94 k-points) to 1.8 min (bands at 320 k-points) on 16 vCPUs (Intel Xeon), summing to 5.7 min.", "BoltzTraP2, band interpolation and Boltzmann transport, 3 runs (13 atoms, 9 bands): from 9 s (94 irreducible k-points) to 10 s (513 irreducible k-points) on 4 vCPUs (Intel Xeon), summing to 29 s.", "Together these used 93 vCPU-minutes."]}}